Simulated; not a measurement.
{"formula": "HfMo2Ga2", "space_group": "P4/mbm", "property": "relaxed structure and formation energy", "method": {"name": "r²SCAN", "program": "dft", "known_error": "On alloys and other crystals with few anions or none in our tests, it missed measured formation enthalpies by 0.05 eV per atom and volumes by 1.5% on average. Its competing phases and elements may have used any of our builds. Put on one zero, their energies agreed within 0.13 meV per atom in nine of ten, but about one magnetic run in fifty ended in another state."}, "notes": ["A learned potential took the relaxation's first steps, and DFT finished it. No distortion of lower symmetry was looked for, except any that an order of spins or orbitals brings, so the crystal may be unstable against one.", "The values with spin–orbit coupling rest on a further run, with no atom moved. All the others leave it out.", "The hull is built from a list of measured and predicted phases of these elements, in the same method. Most of those were relaxed by a learned potential and then loosely by DFT, which in a few left the potential's cell as it was.", "In our tests the cohesive energies of 22 transition metals missed by 0.4 eV per atom on average, and a compound carries its elements' errors in proportion.", "The states at the Fermi level are averaged over about 0.1 eV.", "The formation energy is relative to hcp Hf, bcc Mo and α-Ga.", "Our list of phases has no other structure of this formula, so none was compared."], "values": {"formation_energy_eV_per_atom": -0.291, "energy_above_hull_meV_per_atom": 90, "cohesive_energy_eV_per_atom": 4.95, "band_gap_eV": 0.0, "states_at_fermi_level_per_eV_per_atom": 0.37, "unenhanced_sommerfeld_coefficient_mJ_per_K2_per_mol_of_atoms": 0.86, "density_g_per_cm3": 10.47, "volume_Å3_per_atom": 16.17, "magnetic_order": "none", "formation_energy_with_spin_orbit_eV_per_atom": -0.294, "band_gap_with_spin_orbit_eV": 0.0, "states_at_fermi_level_with_spin_orbit_per_eV_per_atom": 0.36, "dimensions_of_bonding": 3, "is_polar": false, "nearest_neighbours_Å": {"Ga–Ga": 2.43, "Mo–Ga": 2.6, "Hf–Ga": 2.72}, "neighbours": {"Hf": "4 Ga at 2.72 Å, 8 Mo at 3.06 Å and 2 Hf at 3.42 Å", "Mo": "6 Ga (2 at 2.60 and 4 at 2.70 Å) and 4 Hf at 3.06 Å", "Ga": "1 Ga at 2.43 Å, 6 Mo (2 at 2.60 and 4 at 2.70 Å) and 2 Hf at 2.72 Å"}, "shortest_distances_of_other_pairs_Å": {"Mo–Mo": 3.39}, "lowest_mixture_of_other_formulas": [{"formula": "Hf2Mo3Ga4", "space_group": "Pnma", "share_of_atoms": 0.6, "formation_energy_eV_per_atom": -0.417, "structure_is_by_analogy": true}, {"formula": "Mo3Ga", "space_group": "Pm-3n", "share_of_atoms": 0.267, "formation_energy_eV_per_atom": -0.187, "structure_is_from": "the Materials Project"}, {"formula": "HfGa", "space_group": "I4_1/amd", "share_of_atoms": 0.133, "formation_energy_eV_per_atom": -0.604, "structure_is_by_analogy": true}], "energy_above_that_mixture_meV_per_atom": 90}, "structure": {"cell": {"a": 6.878, "c": 3.419}, "sites": [["Hf", "2a", 0, 0, 0], ["Mo", "4h", 0.1741, 0.6741, 0.5], ["Ga", "4g", 0.375, 0.875, 0]], "relaxed_in": "r²SCAN", "before_relaxation": {"source": "a calculated one from the Alexandria database", "space_group": "P4/mbm", "cell": {"a": 6.931, "c": 3.427}, "sites": [["Hf", "2a", 0, 0, 0], ["Mo", "4h", 0.1736, 0.6736, 0.5], ["Ga", "4g", 0.3744, 0.8744, 0]]}}, "notes_on_the_results": {"notes": ["The HfGa in the mixture lies 29 meV per atom below a measured form, which is in space group Pbcm (COD 1522450).", "No lower state came from starting with parallel spins."]}, "run_times": {"relaxation_and_ground_state": ["The learned potential PET-MAD, first guess at the structure, which DFT may not use (10 atoms): 11 s on 4 vCPUs (Intel Xeon).", "r²SCAN single point, 5 runs (10 atoms): from 11 s (192 k-points, light settings) to 23 s (500 k-points) on 4 vCPUs (Intel Xeon), summing to 89 s.", "r²SCAN relaxation (10 atoms, 224 k-points, 5 steps): 26 s on 4 vCPUs (Intel Xeon).", "r²SCAN single point with band energies (10 atoms, 256 k-points, bands at 158 k-points): 16 s on 16 vCPUs (Intel Xeon).", "r²SCAN single point with density of states (10 atoms, 108 k-points, 864-point k-mesh for the density of states): 30 s on 4 vCPUs (Intel Xeon).", "r²SCAN+SOC single point with density of states (10 atoms, 108 k-points, 864-point k-mesh for the density of states): 36 s on 16 vCPUs (Intel Xeon).", "Together these used 24 vCPU-minutes."]}}